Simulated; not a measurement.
{"formula": "La2RhAu3Al4", "space_group": "P-4m2", "property": "orbital make-up of the electronic states", "method": {"name": "r²SCAN, with Löwdin's projections of the states", "program": "our DFT code", "known_error": "In our tests on 61 crystals, our DFT code and VASP agreed within 0.05 eV on a centre and 1 point on a share nine times in ten, but another choice of orbitals often changes a share by 10 to 60% of itself, and typically moves a centre by 0.1 eV, or by 0.3 for an early metal's d and 0.7 for a metal's p."}, "notes": ["Our DFT code projects the states on free atoms' orbitals, made orthogonal by Löwdin's method, and our own script averages over energy, so counts and shares are approximate.", "A shell's centre is the mean energy of the middle 80% of its filled states, over all its element's atoms, and its marks are the means around their 10% and 90% points. Its count includes its share of the bonds, so a formally empty shell has one too.", "Energies are from the Fermi level, and states are counted down to −12 eV, or −17 for La 5d and Al 3p. A shell may have gaps between its marks, so its centre is a mean and needn't be a level. Weight in a distant band can pull a mark far out, and the centre too.", "Densities of states are of both spins, and are converged to about 5%, except beside narrow peaks and in dips. Those at the Fermi level are averaged over about 0.1 eV, so beside a steep edge they take in its tail.", "The rest of the states lies in shells that aren't named, such as most elements' outer s, or in no orbital, as between the atoms. Most metals' empty p shells aren't projected on, so their neighbours' counts and shares take in part of that weight.", "The d shell of La is wide enough to take in part of the neighbours' states, so its weight in the filled states and at the Fermi level can be too high.", "The f shell of La is empty in the free atom, so its count is mixed in from other states, and its weight in the filled states and at the Fermi level depends much on the projection.", "These states are calculated without spin–orbit coupling, which would split Au 5d."], "structure": {"cell": {"a": 4.402, "c": 10.463}, "sites": [["La", "2g", 0, 0.5, 0.247], ["Rh", "1a", 0, 0, 0], ["Au", "1b", 0.5, 0.5, 0], ["Au", "2g", 0, 0.5, 0.6339], ["Al", "1c", 0.5, 0.5, 0.5], ["Al", "1d", 0, 0, 0.5], ["Al", "2g", 0, 0.5, 0.8801]], "relaxed_in": "r²SCAN", "starting_structure": "a calculated one from the Alexandria database"}, "values": {"filled_shells": {"La 5d": {"electrons_per_atom": 2.1, "centre_eV": -2.41, "lower_mark_eV": -6.5, "upper_mark_eV": -0.3}, "La 4f": {"electrons_per_atom": 0.2, "centre_eV": -1.93, "lower_mark_eV": -5.6, "upper_mark_eV": -0.2}, "Rh 4d": {"electrons_per_atom": 8.5, "centre_eV": -2.42, "lower_mark_eV": -3.9, "upper_mark_eV": -1.1}, "Au 5d": {"electrons_per_atom": 9.5, "centre_eV": -5.54, "lower_mark_eV": -6.4, "upper_mark_eV": -4.4}, "Al 3p": {"electrons_per_atom": 2.2, "centre_eV": -2.98, "lower_mark_eV": -6.7, "upper_mark_eV": -0.4}}, "states_at_the_fermi_level_per_eV_per_atom": 0.58, "mean_states_per_eV_per_atom_in_ranges_from_the_fermi_level": {"−1.5 to 0 eV": 0.55, "−0.3 to 0 eV": 0.6, "0 to 0.3 eV": 0.55, "0 to 1.5 eV": 0.43}, "shares_at_the_fermi_level_percent": {"Al 3p": 35, "La 5d": 32, "Rh 4d": 14, "Au 5d": 5, "La 4f": 3, "the rest": 11}, "states_at_the_fermi_level_per_eV_per_atom_of_its_element": {"La 5d": 0.92, "La 4f": 0.076, "Rh 4d": 0.78, "Au 5d": 0.1, "Al 3p": 0.51}}, "ground_state": {"method": "r²SCAN", "program": "our DFT code", "energy_above_hull_meV_per_atom": 51, "magnetic_order": "none"}, "notes_on_the_results": {"notes": ["Within 1.5 eV of the Fermi level the density of states, per eV and atom and averaged over about 0.1 eV, is highest (0.63) at −0.55 eV. Within 1.5 eV of the Fermi level it is lowest (0.35) at +1.25 eV."]}, "run_times": {"this_property": ["Our DFT code, r²SCAN single point with density of states (10 atoms, 256 k-points, 1,575-point k-mesh for the density of states): 24 s on 16 vCPUs (AMD EPYC)."]}}